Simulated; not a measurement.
{"formula": "CuSbBO5", "space_group": "C2/c", "property": "magnetic ordering temperature, exchange couplings and magnons", "method": {"name": "r²SCAN+U (U = 3 eV on Cu) fit to collinear orders' energies, with a classical Monte Carlo", "program": "The DFT code and UppASD 6.0.2", "known_error": "Our tests had too few crystals with such spins to give its error."}, "notes": ["These values belong to the calculated collinear order, which may well not be the real one, and another order would have others.", "The couplings are from the energies of collinear orders, with the relaxed crystal held. 16 runs were made, in cells of up to 32 atoms. The k-meshes have 30 to 63 points.", "Without a U, this fit gave KCuF₃ five times its measured temperature, so with spins on Cu its temperatures may be far too high.", "The model leaves out anisotropy, which can hold a collinear order against a small gain.", "The Curie–Weiss temperature is much rougher than an ordering temperature, and can have the wrong sign where couplings compete.", "A coupling's neighbours are the number of such pairs that an atom of its first site has, on average.", "With the same couplings, quantum spins S would have mean-field and Curie–Weiss temperatures (S + 1)/S times as large as these classical ones.", "With a U the couplings and magnons may still be too strong. Classical spins order too low, which can hide that in the temperature.", "The values leave out spin–orbit coupling.", "The remaining notes are on the crystal's structure and ground state.", "In our tests on ten oxides and oxychlorides of divalent Cu, the gap in r²SCAN with a U missed measured ones by 0.4 eV on average, and was from 1.0 too narrow to 0.4 too wide.", "r²SCAN+U can choose the wrong magnetic order, or give one to a crystal that really has none."], "caution": "Some of these results are doubtful; see the notes after them.", "values": {"neel_temperature_K": null, "mean_field_temperature_K": null, "curie_weiss_temperature_K": -8.6, "model_keeps_the_order": false, "magnon_bandwidth_meV": null, "mean_spins_with_what_they_induce_μB": {"Cu": 1.0}, "chief_couplings": [{"pair": "Cu–Cu", "distance_Å": 3.95, "neighbours": 2, "spins": "opposed", "J_meV": -0.1}, {"pair": "Cu–Cu", "distance_Å": 4.24, "neighbours": 2, "spins": "opposed", "J_meV": -0.04}, {"pair": "Cu–Cu", "distance_Å": 5.16, "neighbours": 4, "spins": "parallel", "J_meV": -0.1}, {"pair": "Cu–Cu", "distance_Å": 6.13, "neighbours": 2, "spins": "opposed", "J_meV": -0.07}, {"pair": "Cu–Cu", "distance_Å": 6.41, "neighbours": 2, "spins": "opposed", "J_meV": -0.67}, {"pair": "Cu–Cu", "distance_Å": 6.73, "neighbours": 2, "spins": "parallel", "J_meV": -0.01}, {"pair": "Cu–Cu", "distance_Å": 7.12, "neighbours": 2, "spins": "parallel", "J_meV": -0.01}]}, "structure": {"cell": {"a": 6.728, "b": 7.822, "c": 7.12, "beta": 117.42}, "sites": [["Cu", "4e", 0, 0.3534, 0.25], ["Sb", "4a", 0, 0, 0], ["B", "4e", 0, 0.6778, 0.25], ["O", "4e", 0, 0.1075, 0.25], ["O", "8f", 0.0876, 0.2238, 0.6328], ["O", "8f", 0.1736, 0.4514, 0.8923]], "relaxed_in": "r²SCAN+U (U = 3 eV on Cu)", "starting_structure": "a calculated one from the Alexandria database"}, "ground_state": {"method": "r²SCAN+U", "program": "dft", "energy_above_hull_meV_per_atom": 95, "magnetic_order": "antiferromagnetic"}, "notes_on_the_results": {"notes": ["They are fitted to E = −Σ J e·e over pairs of unit vectors, so a positive J favours parallel spins. There are 7 couplings, out to 7.1 Å, which take in those of longer bonds. The fit has no separate term for one bond within that reach, at 6.58 Å, so its coupling is either missing or taken in by others. The fit misses the energies by 0.01 meV per spin, where those energies span 1.8 meV per spin. One of the orders lies 0.07 meV per spin below the calculated order.", "All of one atom's couplings add up to: Cu +1.31 meV. In such a sum each counts as positive where it favours this order. In the model, parallel spins lie 1.8 meV per spin above this order, with the structure held.", "Cooled in UppASD, the model ends in a spiral or canted state, 0.16 meV per spin below this order. That gain is 19.6% of the cooled state's energy. In that state the Cu–Cu pairs at 3.95 Å that are opposed in this order have a mean cosine of +0.62, and the Cu–Cu pairs at 5.16 Å that are parallel in this order have a mean cosine of −0.71.", "In a classical Monte Carlo (UppASD) the cooled state orders at 3.1 K, against 6.2 K in mean field. Since that state isn't the collinear order that was calculated, neither of its temperatures is given as a value."]}, "run_times": {"this_property": ["r²SCAN+U single point, 2 runs (16 atoms, 63 k-points, spin-polarised): 13 to 22 s each on 4 vCPUs (AMD EPYC).", "r²SCAN+U single point, 14 runs (32 atoms, spin-polarised): from 12 s (36 k-points) to 19 s (30 k-points) on 16 vCPUs (AMD EPYC), summing to 3.3 min.", "UppASD, classical Heisenberg Monte Carlo temperature scan with the model's ground state (2 spins and 16 couplings per cell, supercells of some thousands of spins): 2.2 min on 16 vCPUs (AMD EPYC).", "Together these used 90 vCPU-minutes."]}}